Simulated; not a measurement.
{"formula": "FeTaTe5", "space_group": "Cmcm", "property": "relaxed structure and formation energy", "method": {"name": "r²SCAN+rVV10", "program": "dft", "known_error": "On layered crystals in our tests, it missed measured formation enthalpies by 0.08 eV per atom and volumes by 1.9% on average. Its competing phases and elements may have used any of our builds. Put on one zero, their energies agreed within 0.13 meV per atom in nine of ten, but about one magnetic run in fifty ended in another state."}, "notes": ["A learned potential took the relaxation's first steps, and DFT finished it. No distortion of lower symmetry was looked for, except any that an order of spins or orbitals brings, so the crystal may be unstable against one.", "The values with spin–orbit coupling rest on a further run, with no atom moved and the spins started along c. All the others leave it out.", "The hull is built from a list of measured and predicted phases of these elements, in the same method. Most of those were relaxed by a learned potential and then loosely by DFT, which in a few left the potential's cell as it was.", "In our tests the cohesive energies of 22 transition metals missed by 0.4 eV per atom on average, and a compound carries its elements' errors in proportion.", "The states at the Fermi level are averaged over about 0.1 eV.", "A label such as Te1 counts that element's sites, in the structure's order.", "The formation energy is relative to ferromagnetic bcc Fe, bcc Ta and trigonal Te.", "Our list of phases has no other structure of this formula, so none was compared.", "r²SCAN+rVV10 can give a metal moments that are too large, or that the real one lacks, and can choose the wrong order."], "caution": "Some of these results are doubtful; see the notes after them.", "structure": {"cell": {"a": 3.645, "b": 13.445, "c": 15.42}, "sites": [["Fe", "4a", 0, 0, 0], ["Ta", "4c", 0, 0.4836, 0.25], ["Te", "4c", 0, 0.8252, 0.25], ["Te", "8f", 0, 0.0968, 0.1461], ["Te", "8f", 0, 0.3892, 0.0752]], "relaxed_in": "r²SCAN+rVV10", "before_relaxation": {"source": "a guess, made by putting other elements into another crystal's structure, and relaxing or resizing it with learned potentials", "space_group": "Cmcm", "cell": {"a": 3.706, "b": 14.072, "c": 15.404}, "sites": [["Fe", "4a", 0, 0, 0], ["Ta", "4c", 0, 0.4878, 0.25], ["Te", "4c", 0, 0.8366, 0.25], ["Te", "8f", 0, 0.0966, 0.1481], ["Te", "8f", 0, 0.3929, 0.075]]}}, "values": {"formation_energy_eV_per_atom": -0.214, "energy_above_hull_meV_per_atom": 30, "cohesive_energy_eV_per_atom": 3.9, "band_gap_eV": 0.0, "states_at_fermi_level_per_eV_per_atom": 0.36, "unenhanced_sommerfeld_coefficient_mJ_per_K2_per_mol_of_atoms": 0.84, "density_g_per_cm3": 7.69, "volume_Å3_per_atom": 26.99, "magnetic_order": "antiferromagnetic", "kind_of_order_is_decided_in_this_method": false, "net_moment_μB_per_formula_unit": 0.0, "formation_energy_with_spin_orbit_eV_per_atom": -0.21, "band_gap_with_spin_orbit_eV": 0.0, "states_at_fermi_level_with_spin_orbit_per_eV_per_atom": 0.37, "dimensions_of_bonding": 2, "is_polar": false, "nearest_neighbours_Å": {"Fe–Te": 2.6, "Ta–Te": 2.8}, "neighbours": {"Fe": "6 Te (2 at 2.60 and 4 at 2.62 Å) [FeTe₆ octahedron, angles 84 to 96°]", "Ta": "8 Te (2 at 2.80, 4 at 2.86 and 2 at 2.98 Å) and 2 Ta at 3.64 Å", "Te1": "2 Ta at 2.80 Å (81° apart)", "Te2": "1 Fe at 2.60 Å, 2 Ta at 2.86 Å and 1 Te at 3.20 Å", "Te3": "2 Fe at 2.62 Å (88° apart) and 1 Ta at 2.98 Å"}, "shortest_distances_of_other_pairs_Å": {"Fe–Fe": 3.64}, "lowest_mixture_of_other_formulas": [{"formula": "TaTe4", "space_group": "P4/ncc", "share_of_atoms": 0.476, "formation_energy_eV_per_atom": -0.297, "structure_is_from": "the Materials Project"}, {"formula": "FeTe2", "space_group": "Pnnm", "share_of_atoms": 0.286, "formation_energy_eV_per_atom": -0.103, "structure_is_from": "the Materials Project"}, {"formula": "FeTaTe3", "space_group": "P2_1/m", "share_of_atoms": 0.238, "formation_energy_eV_per_atom": -0.307}], "energy_above_that_mixture_meV_per_atom": 30}, "notes_on_the_results": {"notes": ["Through its 6 Te, Fe shares edges with 2 Fe and 4 Ta. Through its 8 Te, Ta shares faces with 2 Ta, and edges with 4 Fe.", "The strongest bonds, judged by their lengths, form layers, and the shortest contact between those is Te–Te at 3.91 Å.", "The magnetic order is undecided, since the lowest states are too close to rank with confidence."]}, "run_times": {"relaxation_and_ground_state": ["The learned potential PET-OMat, first guess at the structure, which DFT may not use (14 atoms): 9 s on 4 vCPUs (AMD EPYC).", "r²SCAN+rVV10 single point, 2 runs (14 atoms): 28 s (96 k-points, light settings) and 41 s (40 k-points, spin-polarised) on 4 vCPUs (Intel Xeon).", "r²SCAN+rVV10 single point, 16 runs (spin-polarised, light settings): from 10 s (14 atoms, 96 k-points) to 3.5 min (28 atoms, 48 k-points) on 16 vCPUs, summing to 15 min.", "r²SCAN+rVV10 relaxation, 7 runs (spin-polarised): from 45 s (14 atoms, 324 k-points, 5 steps) to 15 min (28 atoms, 60 k-points, 9 steps) on 16 vCPUs, summing to 27 min.", "r²SCAN+rVV10 single point with band energies (28 atoms, 160 k-points, bands at 97 k-points, spin-polarised): 4.1 min on 16 vCPUs (Intel Xeon).", "r²SCAN+rVV10 single point with density of states (28 atoms, 32 k-points, 256-point k-mesh for the density of states, spin-polarised): 1.9 min on 16 vCPUs (Intel Xeon).", "r²SCAN+rVV10+SOC single point with density of states (28 atoms, 32 k-points, 256-point k-mesh for the density of states): 5.3 min on 16 vCPUs (Intel Xeon).", "Together these used 14 vCPU-hours."]}}